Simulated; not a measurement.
{"formula": "Mn5FeO12", "space_group": "C2/m", "property": "relaxed structure and formation energy", "method": {"name": "r²SCAN+U+rVV10 (U = 1.7 eV on Mn and 2.5 eV on Fe)", "program": "dft", "known_error": "On oxides and halides with a U in our tests, it missed measured formation enthalpies by 0.03 eV per atom and volumes by 2% on average. Its competing phases and elements may have used any of our builds. Put on one zero, their energies agreed within 0.13 meV per atom in nine of ten, but about one magnetic run in fifty ended in another state."}, "notes": ["A learned potential took the relaxation's first steps, and DFT finished it. No distortion of lower symmetry was looked for, except any that an order of spins or orbitals brings, so the crystal may be unstable against one.", "The hull is built from a list of measured and predicted phases of these elements, in the same method. Most of those were relaxed by a learned potential and then loosely by DFT, which in a few left the potential's cell as it was.", "The energies of the metals with a U, and of O₂, F₂ and Cl₂, each have a shift that is fitted to measured formation enthalpies.", "A label such as Mn1 counts that element's sites, in the structure's order.", "The formation energy is relative to Mn's fitted energy, Fe's fitted energy and O₂'s fitted energy.", "Our list of phases has no other structure of this formula, so none was compared.", "In our tests on oxides, the gap in r²SCAN with a U missed measured ones by 0.5 eV on average, and was about as often too wide as too narrow.", "r²SCAN+U+rVV10 can choose the wrong magnetic order, or give one to a crystal that really has none."], "caution": "Some of these results are doubtful; see the notes after them.", "structure": {"cell": {"a": 4.956, "b": 8.557, "c": 8.971, "beta": 79.42}, "sites": [["Mn", "2a", 0, 0, 0], ["Mn", "4g", 0, 0.3333, 0], ["Mn", "4h", 0, 0.1666, 0.5], ["Fe", "2d", 0, 0.5, 0.5], ["O", "4i", 0.1308, 0, 0.607], ["O", "4i", 0.2973, 0, 0.1075], ["O", "8j", 0.2026, 0.1667, 0.8924], ["O", "8j", 0.1306, 0.3349, 0.6073]], "relaxed_in": "r²SCAN+U+rVV10 (U = 1.7 eV on Mn and 2.5 eV on Fe)", "before_relaxation": {"source": "a calculated one from the Materials Project", "space_group": "C2/m", "cell": {"a": 5.089, "b": 8.828, "c": 9.825, "beta": 90.09}, "sites": [["Mn", "2a", 0, 0, 0], ["Mn", "4g", 0, 0.3333, 0], ["Mn", "4h", 0, 0.1667, 0.5], ["Fe", "2d", 0, 0.5, 0.5], ["O", "4i", 0.1613, 0, 0.5981], ["O", "4i", 0.3338, 0, 0.0969], ["O", "8j", 0.1663, 0.1667, 0.9032], ["O", "8j", 0.1701, 0.3301, 0.5983]]}}, "values": {"formation_energy_eV_per_atom": -1.657, "energy_above_hull_meV_per_atom": 122, "band_gap_eV": 1.77, "density_g_per_cm3": 4.64, "volume_Å3_per_atom": 10.39, "magnetic_order": "ferromagnetic", "kind_of_order_is_decided_in_this_method": true, "net_moment_μB_per_formula_unit": 17.0, "dimensions_of_bonding": 2, "is_polar": false, "nearest_neighbours_Å": {"Fe–O": 1.89, "Mn–O": 1.9}, "neighbours": {"Mn1, Mn2 and Mn3": "6 O at 1.90 to 1.91 Å [MnO₆ octahedron, angles 82 to 98°]", "Fe": "6 O (4 at 1.89 and 2 at 1.90 Å) [FeO₆ octahedron, angles 82 to 98°]", "O1 and O4": "2 Mn at 1.90 to 1.91 Å and 1 Fe at 1.89 to 1.90 Å", "O2 and O3": "3 Mn at 1.90 Å"}, "shortest_distances_of_other_pairs_Å": {"Mn–Mn": 2.85, "Mn–Fe": 2.85}, "lowest_mixture_of_other_formulas": [{"formula": "MnO2", "space_group": "P4_2/mnm", "share_of_atoms": 0.833, "formation_energy_eV_per_atom": -1.849, "structure_is_from": "the Materials Project"}, {"formula": "Fe2O3", "space_group": "R-3c", "share_of_atoms": 0.139, "formation_energy_eV_per_atom": -1.715, "structure_is_from": "the Materials Project"}, {"formula": "O2", "share_of_atoms": 0.028}], "energy_above_that_mixture_meV_per_atom": 122}, "notes_on_the_results": {"notes": ["Through their 6 O, Mn1 and Mn2 each share edges with 6 Mn. Through its 6 O, Mn3 shares edges with 3 Mn and 3 Fe. Through its 6 O, Fe shares edges with 6 Mn.", "The strongest bonds, judged by their lengths, form layers, and the shortest contact between those is O–O at 3.00 Å.", "Occupations of the d shells' natural orbitals, out of 1 for each spin, with U = 2.5 eV on Fe and 1.7 eV on Mn: Mn1, majority 0.99 × 3, 0.51 × 2 and minority 0.32 × 2, 0.11 × 3; Mn2, majority 0.99 × 3, 0.51 × 2 and minority 0.32 × 2, 0.11 × 3; Mn3, majority 0.99 × 3, 0.51 × 2 and minority 0.33, 0.32, 0.11 × 2, 0.10; Fe, majority 0.99 × 3, 0.57, 0.55 and minority 0.99, 0.38, 0.32, 0.12, 0.11.", "The electrons with a U may settle in several states, and this is the lowest that a search found in this cell.", "Whether the band gap is direct is left open, since the calculated cell is nearly 3 copies of a smaller one, whose bands it folds together."]}, "run_times": {"relaxation_and_ground_state": ["The learned potential PET-OMat, first guess at the structure, which DFT may not use (18 atoms): 11 s on 4 vCPUs (Intel Xeon).", "r²SCAN+U+rVV10 single point, 51 runs (spin-polarised): from 7 s (18 atoms, 72 k-points, light settings) to 35 s (36 atoms, 36 k-points, light settings) on 16 vCPUs, summing to 11 min.", "r²SCAN+U+rVV10 single point, 29 runs (18 atoms): from 13 s (48 k-points, spin-polarised, light settings) to 49 s (42 k-points, spin-polarised) on 4 vCPUs (AMD EPYC), summing to 9.7 min.", "r²SCAN+U+rVV10 search for the lowest filling of the orbitals, 4 runs (18 atoms, spin-polarised, light settings): from 21 s (18 k-points) to 68 s (12 k-points) on 4 vCPUs (AMD EPYC), summing to 3.0 min.", "r²SCAN+U+rVV10 relaxation, 11 runs (spin-polarised): from 13 s (18 atoms, 108 k-points, 2 steps) to 2.4 min (18 atoms, 196 k-points, 10 steps) on 16 vCPUs (AMD EPYC), summing to 9.7 min.", "r²SCAN+U+rVV10 single point with band energies, 3 runs (18 atoms, 256 k-points, spin-polarised): from 19 s (bands at 56 k-points) to 41 s (bands at 121 k-points) on 16 vCPUs (AMD EPYC), summing to 83 s.", "Together these used 6.8 vCPU-hours."]}}